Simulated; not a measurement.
{"formula": "NiIr3O6", "space_group": "P2/m", "property": "band gap", "method": {"name": "HSE06, without phonons or spin–orbit coupling", "program": "dft", "known_error": "In our tests HSE06 left no gap in two magnets that are measured to have one of about 1 eV or more."}, "notes": ["The calculation keeps the crystal's symmetry, so it could miss a gap that needs orbitals or charges to order, or atoms to pair.", "Spin–orbit coupling, which is left out, can open a gap in a partly filled 4d or 5d shell.", "An atomic sphere holds only a third to three quarters of a 4d or 5d ion's spin.", "The remaining notes are on the crystal's structure and ground state.", "r²SCAN+U can choose the wrong magnetic order, or give one to a crystal that really has none.", "With a U, an order of the d orbitals can distort a crystal far more than it really does."], "caution": "Some of these results are doubtful; see the notes after them.", "values": {"band_gap_eV": 0.0, "sizes_of_the_largest_moments_within_atomic_spheres_μB": {"Ni": 1.7, "Ir": 0.35}}, "structure": {"cell": {"a": 6.062, "b": 3.107, "c": 6.201, "beta": 109.31}, "sites": [["Ni", "1a", 0, 0, 0], ["Ir", "1e", 0.5, 0.5, 0], ["Ir", "1f", 0, 0.5, 0.5], ["Ir", "1g", 0.5, 0, 0.5], ["O", "2m", 0.1887, 0, 0.4883], ["O", "2m", 0.4015, 0, 0.1622], ["O", "2n", 0.1338, 0.5, 0.8468]], "relaxed_in": "r²SCAN+U (U = 2.4 eV on Ni)", "starting_structure": "a calculated one from the Alexandria database"}, "ground_state": {"method": "r²SCAN+U", "program": "dft", "energy_above_hull_meV_per_atom": 148, "band_gap_eV": 0.0, "band_gap_with_spin_orbit_eV": 0.0, "magnetic_order": "ferromagnetic"}, "notes_on_the_results": {"notes": ["Those differ slightly, which adds to the error of any difference between the runs, and can by itself fail a check.", "Neither spin has a gap at the Fermi level in HSE06.", "The remaining notes are on the crystal's structure and ground state.", "The crystal's relaxation began in space group Cmmm with 10 atoms in the primitive cell, and didn't keep that symmetry.", "The crystal comes out as a metal with its U, which suits insulators: a U favours moments, and an order of charges or orbitals that would open a gap can be missed.", "Spin–orbit coupling takes the ground state's density of states at the Fermi level from 0.32 to 0.38 per eV per atom."]}, "run_times": {"this_property": ["HSE06 single point with band energies, 2 runs (10 atoms, 150 k-points, bands at 13 k-points, spin-polarised): 45 to 68 s each on 16 vCPUs (AMD EPYC).", "PBEsol+U single point, 4 runs (10 atoms, 30 k-points, spin-polarised): 6 to 9 s each on 4 vCPUs (AMD EPYC), summing to 31 s.", "PBEsol+U search for the lowest filling of the orbitals (10 atoms, 30 k-points, spin-polarised, light settings): 24 s on 4 vCPUs (AMD EPYC).", "PBEsol+U single point, 2 runs (10 atoms, 30 k-points, spin-polarised): 9 to 10 s each on 4 vCPUs (AMD EPYC).", "Together these used 35 vCPU-minutes."]}}